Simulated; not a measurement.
{"formula": "Ca2Ir3Zn", "space_group": "R-3m", "property": "electric field gradients and quadrupole couplings", "method": {"name": "r²SCAN", "program": "dft", "known_error": "These runs use the DFT code's usual PAW data, as the ground state did."}, "notes": ["The gradients are for atoms at rest. Vzz is the tensor's principal value of largest size. A coupling is the size of eQVzz/h, for the isotope's tabulated quadrupole moment Q (Stone, IAEA, INDC(NDS)-0833, 2021).", "Spin–orbit coupling is left out, which can move the gradients at and beside Ir. In our tests it moved some heavy elements' by next to nothing, and Bi's in Bi₂Se₃ by over half.", "The gradients are those of the magnetic state, whose order, uneven filling of the orbitals or slight distortion can give a site a gradient or an asymmetry that the structure's symmetry forbids. Where it makes a site's atoms differ, the largest is given. An NQR line leaves out the hyperfine field of that order, which would split it."], "caution": "Some of these results are doubtful; see the notes after them.", "values": {"sites": {"Ca": {"Vzz_1e21_V_per_m2": -0.93, "asymmetry": 0.0, "isotope": "43Ca", "quadrupole_coupling_size_MHz": 0.913, "highest_NQR_line_MHz": 0.196}, "Ir": {"Vzz_1e21_V_per_m2": -25.9, "asymmetry": 0.6, "Vzz_axis": "at 40° to its shortest bond (to Zn)", "isotope": "191Ir", "quadrupole_coupling_size_MHz": 512, "highest_NQR_line_MHz": 271}, "Zn": {"Vzz_1e21_V_per_m2": -8.14, "asymmetry": 0.0, "isotope": "67Zn", "quadrupole_coupling_size_MHz": 24.0, "highest_NQR_line_MHz": 7.2}}}, "structure": {"cell": {"a": 5.39, "c": 12.699}, "sites": [["Ca", "6c", 0, 0, 0.3774], ["Ir", "9d", 0.5, 0, 0.5], ["Zn", "3a", 0, 0, 0]], "relaxed_in": "r²SCAN", "starting_structure": "a calculated one from the Alexandria database"}, "ground_state": {"method": "r²SCAN", "program": "dft", "energy_above_hull_meV_per_atom": 76, "magnetic_order": "antiferromagnetic", "kind_of_order_is_decided_in_this_method": false}, "notes_on_the_results": {"notes": ["By Löwdin's projections in the DFT code, Ir's d orbitals hold 8.16 electrons, and dxy + dx²−y² − (dxz + dyz)/2 − dz² is +0.29, with z along the axis of Vzz. These counts move charge from anions to cations, so they compare only between sites with like neighbours, and to about 0.03 electron. A positive imbalance makes Vzz more positive, but uneven p orbitals, which aren't counted, often outweigh it.", "The gradient at Ir is less sure than the known error says.", "At Ca and Zn, a coarser mesh of k-points may change the gradient by up to a quarter, or by 0.04 × 10²¹ V/m² where it is small.", "The remaining notes are on the crystal's structure and ground state.", "The crystal lies 76 meV per atom above another structure of this formula, one from our own calculations in space group Pmna.", "The magnetic order is undecided, since the lowest states are too close to rank with confidence. DFT often gives a metal weak moments that the real one lacks, so this one's may not be real.", "The moments vanish in a run with spin–orbit coupling, so the magnetic order that is given may exist only without it."]}, "run_times": {"this_property": ["r²SCAN single point with electric field gradients (12 atoms, 864 k-points, spin-polarised): 37 s on 16 vCPUs (Intel Xeon).", "r²SCAN single point with electric field gradients on a coarser k-mesh as a check (12 atoms, 500 k-points, spin-polarised): 98 s on 4 vCPUs (Intel Xeon).", "r²SCAN single point (12 atoms, 512 k-points, spin-polarised): 30 s on 16 vCPUs (AMD EPYC).", "Together these used 24 vCPU-minutes."]}}